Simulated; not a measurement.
{"formula": "LaYNiRh", "space_group": "Amm2", "property": "Bader charges", "method": {"name": "r²SCAN, with Bader's analysis of the density", "program": "our DFT code", "known_error": "In our tests on over 100 crystals, our DFT code's and VASP's mean charges of an element differed by 0.01 e in the median, and by about 0.3 e at most, in perchlorates, where our DFT code's match a calculation with all the electrons."}, "notes": ["A Bader charge is not an oxidation state: in a salt it's usually smaller, and in an alloy it also counts how the atoms share the space.", "Our own script averages the atoms' charges, and gives any maximum of the density on a bond between two like atoms of a non-metal or metalloid to those atoms.", "Electrons between the atoms, as in an electride, count as an atom's unless the density has a maximum there."], "structure": {"cell": {"a": 4.186, "b": 3.876, "c": 10.769}, "sites": [["La", "2a", 0, 0, 0], ["Y", "2b", 0.5, 0, 0.2783], ["Ni", "2b", 0.5, 0, 0.5667], ["Rh", "2a", 0, 0, 0.7264]], "relaxed_in": "r²SCAN", "starting_structure": "a calculated one from the Alexandria database"}, "values": {"mean_charges_e": {"La": 1.21, "Y": 1.56, "Ni": -1.14, "Rh": -1.63}, "mean_basin_volumes_Å3": {"La": 22.8, "Y": 16.5, "Ni": 21.4, "Rh": 26.7}}, "ground_state": {"method": "r²SCAN", "program": "our DFT code", "energy_above_hull_meV_per_atom": 41, "magnetic_order": "none"}, "run_times": {"this_property": ["Our DFT code, r²SCAN single point with Bader charges (4 atoms, 2,352 k-points): 67 s on 4 vCPUs (AMD EPYC)."]}}